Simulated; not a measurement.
{"formula": "Rh2HfGa", "space_group": "I4/mmm", "property": "electric field gradients and quadrupole couplings", "method": {"name": "r²SCAN", "program": "dft", "known_error": "In our tests on 74 crystals, 83 quadrupole couplings of various elements lay typically 10% from the measured ones, and within 25% four times in five, though small ones can be far off."}, "notes": ["The gradients are for atoms at rest. Vzz is the tensor's principal value of largest size. A coupling is the size of eQVzz/h, for the isotope's tabulated quadrupole moment Q (Stone, IAEA, INDC(NDS)-0833, 2021).", "Spin–orbit coupling is left out, which can move the gradients at and beside Hf. In our tests it moved some heavy elements' by next to nothing, and Bi's in Bi₂Se₃ by over half."], "caution": "Some of these results are doubtful; see the notes after them.", "values": {"sites": {"Rh": {"Vzz_1e21_V_per_m2": 2.25, "asymmetry": 0.0}, "Hf": {"Vzz_1e21_V_per_m2": -2.86, "asymmetry": 0.0, "isotope": "177Hf", "quadrupole_coupling_size_MHz": 233, "highest_NQR_line_MHz": 49.9}, "Ga": {"Vzz_1e21_V_per_m2": -0.25, "asymmetry": 0.0, "Vzz_axis": "along c", "isotope": "69Ga", "quadrupole_coupling_size_MHz": 1.03, "highest_NQR_line_MHz": 0.513}}}, "structure": {"cell": {"a": 4.208, "c": 6.905}, "sites": [["Rh", "4d", 0, 0.5, 0.25], ["Hf", "2a", 0, 0, 0], ["Ga", "2b", 0, 0, 0.5]], "relaxed_in": "r²SCAN", "starting_structure": "a calculated one from the Open Quantum Materials Database"}, "ground_state": {"method": "r²SCAN", "program": "dft", "energy_above_hull_meV_per_atom": 0, "magnetic_order": "none"}, "notes_on_the_results": {"notes": ["By Löwdin's projections, Ga's p orbital along the axis of Vzz holds 0.84 electrons, and the two across it 0.81 each on average. These counts move charge from anions to cations, so they compare only between sites with like neighbours, and to about 0.03 electron. In our tests an imbalance of under 0.2 electron followed the gradient poorly.", "At Rh and Hf, a coarser mesh of k-points may change the gradient by up to a quarter, or by 0.04 × 10²¹ V/m² where it is small.", "The remaining notes are on the crystal's structure and ground state.", "Learned potentials relaxed some other structures of this formula and put them higher, and DFT didn't calculate them, so one may still be lower."]}, "run_times": {"this_property": ["r²SCAN single point with electric field gradients (4 atoms, 16,384 k-points): 17 s on 16 vCPUs (AMD EPYC).", "r²SCAN single point with electric field gradients (4 atoms, 6,400 k-points): 28 s on 4 vCPUs (AMD EPYC).", "r²SCAN single point (4 atoms, 3,456 k-points): 24 s on 4 vCPUs (AMD EPYC).", "Together these used 8.0 vCPU-minutes."]}}